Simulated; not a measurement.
{"formula": "Cs2Co3S4", "space_group": "Ibam", "property": "relaxed structure and formation energy", "method": {"name": "r²SCAN", "program": "dft", "known_error": "On compounds other than oxides and halides in our tests, it missed measured formation enthalpies by 0.06 eV per atom and volumes by 1.6% on average. Its competing phases and elements may have used any of our builds. Put on one zero, their energies agreed within 0.13 meV per atom in nine of ten, but about one magnetic run in fifty ended in another state."}, "notes": ["The hull is built from a list of measured and predicted phases of these elements, in the same method. Most of those were relaxed by a learned potential and then loosely by DFT, which in a few left the potential's cell as it was.", "In our tests the cohesive energies of 22 transition metals missed by 0.4 eV per atom on average, and a compound carries its elements' errors in proportion.", "A label such as Co1 counts that element's sites, in the structure's order.", "The formation energy is relative to bcc Cs, ferromagnetic fcc Co (lower in r²SCAN than its usual form) and orthorhombic S₈.", "r²SCAN's large moments can open a gap in a chalcogenide or pnictide of Fe, Co or Ni that is really a metal, as FeSe is, though a real gap may also be over twice as wide.", "r²SCAN can choose the wrong magnetic order, or give one to a crystal that really has none."], "caution": "Some of these results are doubtful; see the notes after them.", "values": {"formation_energy_eV_per_atom": -0.855, "energy_above_hull_meV_per_atom": 0, "cohesive_energy_eV_per_atom": 3.9, "band_gap_eV": 0.73, "gap_is_direct": false, "least_direct_gap_eV": 0.97, "density_g_per_cm3": 4.29, "volume_Å3_per_atom": 24.56, "magnetic_order": "antiferromagnetic", "kind_of_order_is_decided_in_this_method": true, "net_moment_μB_per_formula_unit": 0.0, "dimensions_of_bonding": 3, "is_polar": false, "nearest_neighbours_Å": {"Co–S": 2.3, "Cs–S": 3.56}, "neighbours": {"Cs": "8 S (4 at 3.56, 2 at 3.64 and 2 at 3.67 Å) [CsS₈ cube]", "Co1": "4 S at 2.31 Å [CoS₄ tetrahedron, angles 99 to 116°]", "Co2": "4 S (2 at 2.30 and 2 at 2.31 Å) [CoS₄ tetrahedron, angles 100 to 121°]", "S": "3 Co (1 at 2.30 and 2 at 2.31 Å) and 4 Cs (2 at 3.56, 1 at 3.64 and 1 at 3.67 Å)"}, "shortest_distances_of_other_pairs_Å": {"Co–Co": 2.86, "Cs–Cs": 3.82, "Cs–Co": 3.93}, "lowest_mixture_of_other_formulas": [{"formula": "Cs2CoS2", "space_group": "Ibam", "share_of_atoms": 0.556, "formation_energy_eV_per_atom": -1.049, "structure_is_from": "the Materials Project"}, {"formula": "CoS", "space_group": "F-43m", "share_of_atoms": 0.444, "formation_energy_eV_per_atom": -0.51, "structure_is_from": "our own calculations"}], "energy_above_that_mixture_meV_per_atom": -46}, "measured": ["Measured at an unlisted temperature: a = 5.712 Å, b = 11.231 Å and c = 13.879 Å (Bronger et al., Zeitschrift für anorganische und allgemeine Chemie 559, 95, 1988; COD 1539884). The relaxed volume is 0.7% smaller. In the measured cell, the relaxed fractional coordinates put every atom within 0.04 Å of its measured place.", "Measured: volume 24.73 Å³/atom (diffraction)."], "structure": {"cell": {"a": 5.679, "b": 11.233, "c": 13.86}, "sites": [["Cs", "8j", 0.2357, 0.3789, 0], ["Co", "4a", 0, 0, 0.25], ["Co", "8g", 0, 0.2656, 0.25], ["S", "16k", 0.2233, 0.133, 0.1616]], "relaxed_in": "r²SCAN", "before_relaxation": {"source": "a measured one from the Crystallography Open Database", "space_group": "Ibam", "cell": {"a": 5.712, "b": 11.231, "c": 13.879}, "sites": [["Cs", "8j", 0.2336, 0.3795, 0], ["Co", "4a", 0, 0, 0.25], ["Co", "8g", 0, 0.2681, 0.25], ["S", "16k", 0.2233, 0.1331, 0.1589]]}}, "notes_on_the_results": {"notes": ["DFT reaches this structure both by itself and after a learned potential has taken the relaxation's first steps. No distortion of lower symmetry was looked for, except any that an order of spins or orbitals brings, so the crystal may be unstable against one.", "Through its 4 S, Co1 shares edges with 2 Co, and corners with 4 Co (Co–S–Co 114°). Through its 4 S, Co2 shares edges with 3 Co, and corners with 2 Co (Co–S–Co 114°). That count leaves out Cs.", "Learned potentials relaxed some other structures of this formula and put them higher, and DFT didn't calculate them, so one may still be lower. The nearest are in space groups P6_3/mmc and Fmmm, and are estimated to lie about 35 and 40 meV per atom higher.", "The relaxed crystal is itself among the listed phases, one from the Materials Project, and the Materials Project or the COD lists a sample in its space group.", "A non-collinear magnetic order, of which none was calculated, is likely to be lower.", "The band gap is indirect, from the zone-boundary point k = (0.5, 0, 0.5) to a point near k = (0, 0.52, 0). The least direct gap lies at a point near k = (0, 0.46, 0). Here k is in the reciprocal axes of the conventional cell."]}, "run_times": {"relaxation_and_ground_state": ["r²SCAN single point, 11 runs (18 atoms): from 10 s (45 k-points, light settings) to 47 s (45 k-points, spin-polarised, light settings) on 4 vCPUs (AMD EPYC), summing to 5.2 min.", "r²SCAN single point, 24 runs (spin-polarised): from 13 s (18 atoms, 45 k-points, light settings) to 40 s (36 atoms, 48 k-points, light settings) on 16 vCPUs (AMD EPYC), summing to 9.4 min.", "r²SCAN relaxation, 8 runs: from 12 s (18 atoms, 24 k-points, spin-polarised, 3 steps) to 61 s (18 atoms, 135 k-points, spin-polarised, 10 steps) on 16 vCPUs (AMD EPYC), summing to 3.6 min.", "r²SCAN single point with band energies, 2 runs (18 atoms, 96 k-points, spin-polarised): 39 s (bands at 15 k-points) and 66 s (bands at 71 k-points) on 16 vCPUs (AMD EPYC).", "Together these used 4.3 vCPU-hours."]}}